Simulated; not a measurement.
{"formula": "LaEu3V4O16", "space_group": "C222", "property": "Mössbauer parameters", "of": {"nucleus": "151Eu"}, "method": {"name": "r²SCAN", "program": "dft", "known_error": "In our tests its isomer shifts missed 26 measured ones by 1.3 mm/s on average, of a range of 14."}, "notes": ["The parameters are for atoms at rest. Velocities are for the γ ray of 21.54 keV. The coupling is eQVzz, for the ground level's tabulated quadrupole moment Q of +903 mb (Stone, IAEA, INDC(NDS)-0833, 2021). A site's number counts its element's sites in the structure's order.", "The isomer shift is against EuF₃, from the density at the nucleus by a straight line that is fitted to the measured shifts of 26 sites. It spreads the shifts of Eu(II) about half as widely again as they are measured. For Eu(III) it has held only in oxides and a fluoride. Beside Cl and Br, r²SCAN left that ion partly divalent, and its shift 4 mm/s too low. We haven't compared this nucleus's calculated couplings with measured ones.", "Spin–orbit coupling is left out, which can move the gradients at and beside Eu. In our tests it moved some heavy elements' by next to nothing, and Bi's in Bi₂Se₃ by over half.", "The gradients are those of the magnetic state, whose order, uneven filling of the orbitals or slight distortion can give a site a gradient or an asymmetry that the structure's symmetry forbids.", "The line was fitted to shifts from −13.6 to +0.8 mm/s, so one outside that range may be further off.", "The remaining notes are on the crystal's structure and ground state.", "r²SCAN puts Eu's filled 4f levels too high, which narrows the gap of a compound of divalent Eu or closes it, and its volume can be 5% too small. It also binds trivalent Eu too weakly, by about 0.6 eV for each Eu atom beyond its usual error, in our test against measurement.", "Beside the open 4f shell of trivalent Ce, Eu or Yb, the gap in r²SCAN usually opens at the 4f levels, and was 4 to 8 times too narrow in our tests on five oxides.", "r²SCAN can choose the wrong magnetic order, or give one to a crystal that really has none."], "caution": "The crystal's structure or ground state is in some doubt; see the notes after the results.", "values": {"sites": {"Eu1": {"isomer_shift_mm_per_s": 1.6, "quadrupole_coupling_mm_per_s": null}, "Eu2": {"isomer_shift_mm_per_s": 1.3, "quadrupole_coupling_mm_per_s": null}}, "mean_isomer_shift_mm_per_s": 1.4}, "structure": {"cell": {"a": 6.409, "b": 10.3, "c": 10.356}, "sites": [["La", "2a", 0, 0, 0], ["Eu", "2c", 0.5, 0, 0.5], ["Eu", "4k", 0.25, 0.25, 0.2532], ["V", "2b", 0, 0.5, 0], ["V", "2d", 0, 0, 0.5], ["V", "4k", 0.25, 0.25, 0.7429], ["O", "8l", 0.0788, 0.1608, 0.8325], ["O", "8l", 0.078, 0.3412, 0.655], ["O", "8l", 0.1664, 0.408, 0.091], ["O", "8l", 0.1702, 0.0901, 0.4096]], "relaxed_in": "r²SCAN", "starting_structure": "a guess, made by putting other elements into another crystal's structure, and relaxing or resizing it with learned potentials"}, "ground_state": {"method": "r²SCAN", "program": "dft", "energy_above_hull_meV_per_atom": 4, "magnetic_order": "ferromagnetic", "kind_of_order_is_decided_in_this_method": false}, "notes_on_the_results": {"notes": ["At Eu1 the calculation gives a quadrupole coupling eQVzz of +10.19 mm/s, from Vzz = +8.11 along a and η = 0.29, with Vzz in 10²¹ V/m².", "At Eu2 the calculation gives a quadrupole coupling eQVzz of +6.65 mm/s, from Vzz = +5.29 at 85° to its shortest bond (to O) and η = 0.37, with Vzz in 10²¹ V/m².", "No quadrupole coupling is given as a value, since the f shell isn't half full, and this calculation can't be relied on for which of its orbitals are filled.", "No hyperfine field is given, since in our tests at Eu and Gd its contact part was 3 to 8 times the whole measured field.", "The remaining notes are on the crystal's structure and ground state.", "Its Eu has a moment of about 6 μB, which marks it as trivalent, or nearly so. The real trivalent ion has no moment in its ground state, since its orbital moment, which is left out here, cancels its spin. r²SCAN also puts its one empty majority-spin 4f level at or just above the Fermi level, which closes any real gap or makes it far too narrow.", "The magnetic order is undecided, since the lowest states are too close to rank with confidence."]}, "run_times": {"this_property": ["r²SCAN single point with electric field gradients (24 atoms, 120 k-points, spin-polarised): 3.6 min on 16 vCPUs (Intel Xeon)."]}}